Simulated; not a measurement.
{"formula": "In2VF4", "space_group": "Pbam", "property": "lattice thermal conductivity", "of": {"temperature_K": 300}, "method": {"name": "the phonons' Boltzmann equation by relaxation times, with three-phonon and isotope scattering but none by electrons or spins, and wave-like tunnelling between branches, on forces from r²SCAN+U", "program": "The DFT code and phono3py 4.13, with our own scripts for the force constants", "known_error": "In our tests near 300 K, some in PBEsol, crystals that were too anharmonic for this method or had imaginary modes came out at 0.3 to 4 times the measured value."}, "notes": ["The crystal is taken as perfectly ordered, and any mixing of its elements on one kind of site, as in a solid solution, would usually lower the conductivity, and greatly if their masses differ widely.", "An element's sites are numbered in the order in which the structure lists them.", "The supercells' electrons are smeared by 0.2 eV, which weakens any anomaly that comes from the Fermi surface.", "Wavevectors q are in the reciprocal axes of the conventional cell.", "The remaining notes are on the crystal's structure and ground state.", "r²SCAN+U can choose the wrong magnetic order, or give one to a crystal that really has none."], "caution": "Some of these results are doubtful; see the notes after them.", "values": {"conductivity_W_per_m_K": null}, "structure": {"cell": {"a": 8.475, "b": 9.231, "c": 3.233}, "sites": [["In", "4g", 0.1415, 0.3449, 0], ["V", "2b", 0, 0, 0.5], ["F", "4g", 0.1333, 0.0802, 0], ["F", "4h", 0.1479, 0.8218, 0.5]], "relaxed_in": "r²SCAN+U (U = 1 eV on V)", "starting_structure": "a calculated one from the Alexandria database"}, "ground_state": {"method": "r²SCAN+U", "program": "dft", "energy_above_hull_meV_per_atom": 83, "magnetic_order": "antiferromagnetic"}, "notes_on_the_results": {"notes": ["Those differ slightly, which adds to the error of any difference between the runs, and can by itself fail a check.", "The conductivity isn't settled, since the fitted force constants give imaginary phonons, among them one of 14i cm⁻¹ at q = (1/3, 0, 0) (in the Brillouin zone of Pbam), moving the atoms mostly along c, with 66% of its kinetic energy on In, 21% on F (12% on F2) and 13% on V, so the crystal may be unstable at 0 K in this method, though the error from the fit or the k-points can be as large in a soft mode.", "With the imaginary modes simply left out, phono3py gives 0.85 W/(m K) at 300 K, as a mean over directions, with principal values from 0.48 to 1.5. That is by relaxation times and tunnelling, and without four-phonon scattering. It may be far off, and counts as no value. In our test in DFT, five real crystals with modes of up to 110i cm⁻¹ came out at 0.3 to 1.9 times their measured conductivities.", "The forces are those of the antiferromagnetic state that was calculated, at 0 K. Heat that the spins carry is left out, and so is their scattering of phonons. That scattering would lower the lattice's part, above all where the spins are disordered. In r²SCAN+U the crystal has no gap, or one of under 0.1 eV. Heat that electrons carry, which is most of a good metal's, is left out, and so is their scattering of phonons. In our test, InAs, InSb and black phosphorus, whose calculated gaps are under 0.1 eV, came within 13% of their measured conductivities. Cu, TiC and θ-TaN came within 15% of the lattice's part in published calculations that have that scattering, but W was 4 times as high. Al was about 2 to 3.5 times as high as published even without it. TiN, HfN, TaC and NbC, which were checked for their high values, were 4 to 9 times as high as published lattice parts.", "Its harmonic spectrum, by frozen waves, leaves it unsettled whether any mode is imaginary. The lowest came out at 10i cm⁻¹ at q = (1/4, 1/4, 0).", "The remaining notes are on the crystal's structure and ground state.", "The crystal comes out as a metal with its U, which suits insulators: a U favours moments, and an order of charges or orbitals that would open a gap can be missed."]}, "run_times": {"this_property": ["Drawing of randomly displaced supercells: 2 s on 4 vCPUs (Intel Xeon).", "r²SCAN+U single point, 53 runs (spin-polarised): from 2.0 min (84 atoms, 16 k-points) to 16 min (140 atoms, 32 k-points) on 16 vCPUs (AMD EPYC), summing to 4.4 h.", "r²SCAN+U single point (140 atoms, 12 k-points, spin-polarised): 24 min on 32 vCPUs (AMD EPYC).", "phono3py, harmonic phonons, after a fit of force constants to given forces (14 atoms, 595 q-points): 49 s on 16 vCPUs (AMD EPYC).", "phono3py, phonon Boltzmann transport by relaxation times with three-phonon scattering, after a fit of force constants to given forces (14 atoms, 595 q-points): 2.4 min on 16 vCPUs (AMD EPYC).", "Together these used 84 vCPU-hours."]}}